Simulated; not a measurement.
{"formula": "Cs2Cd3Cl8", "space_group": "C2/m", "property": "effective masses", "method": {"name": "r²SCAN+rVV10 without spin–orbit coupling or phonons, as the bare bands' conductivity masses, averaged over each edge's carriers at 300 K", "program": "The DFT code and BoltzTraP2 26.3.1", "known_error": "We have no test on bands as narrow as its holes', whose masses depend strongly on the functional, and whose real carriers often hop as small polarons, while in our tests the electrons' masses of 12 semiconductors were 8% off HSE06's."}, "notes": ["A carrier's mass is the harmonic mean over directions.", "The distance to the next band is the least at one k-point, among the states within 0.1 eV of the edge.", "Values are capped at 50 mₑ. A heavier mass is only rough, and the interpolation's noise can make it far too light.", "Coordinates of k are in the reciprocal axes of the conventional cell.", "The remaining notes are on the crystal's structure and ground state.", "The gap of a halide in r²SCAN+rVV10 is typically 25 to 35% too narrow, by our tests."], "values": {"electron_mass_mₑ": 0.48, "electron_masses_by_direction_mₑ": {"along b": 0.42, "at 6° from c": 0.49, "at 6° from the normal to the bc plane": 0.54}, "electron_density_of_states_mass_mₑ": 0.47, "effective_density_of_conduction_states_at_300_K_per_cm3": 8.1e+18, "conduction_bottom_at": "Γ", "distance_to_the_next_conduction_band_eV": 1.23, "hole_mass_mₑ": 15, "hole_masses_by_direction_mₑ": {"along b": 8.0, "at 3° from c": 15, "at 3° from the normal to the bc plane": "over 50"}, "hole_density_of_states_mass_mₑ": 15, "effective_density_of_valence_states_at_300_K_per_cm3": 1.5e+21, "valence_top_at": "zone-boundary point k = (0, 0, 0.5)", "distance_to_the_next_valence_band_eV": 0.09}, "structure": {"cell": {"a": 16.414, "b": 7.823, "c": 6.803, "beta": 107.02}, "sites": [["Cs", "4i", 0.2629, 0, 0.8281], ["Cd", "2a", 0, 0, 0], ["Cd", "4h", 0, 0.2591, 0.5], ["Cl", "4i", 0.0927, 0, 0.3973], ["Cl", "4i", 0.396, 0, 0.5382], ["Cl", "8j", 0.0895, 0.2325, 0.8849]], "relaxed_in": "r²SCAN+rVV10", "starting_structure": "a calculated one from the Alexandria database"}, "ground_state": {"method": "r²SCAN+rVV10", "program": "dft", "energy_above_hull_meV_per_atom": 50, "magnetic_order": "none"}, "notes_on_the_results": {"notes": ["Holes, whose edge lies at the zone-boundary point k = (0, 0, 0.5): 7.98 mₑ along b, 14.7 at 3° from c and 240 at 3° from the normal to the bc plane, with a harmonic mean of 15.2. Their density-of-states mass, with all bands and valleys, is 15.1 mₑ. At the edge's own wavevector, the next band lies 0.25 eV lower. Among the states within 0.1 eV of the edge, that vertical distance falls to about 0.09 eV."]}, "run_times": {"this_property": ["r²SCAN+rVV10 single point with band energies, 6 runs (13 atoms, 24 k-points): from 5 s (bands at 44 k-points) to 35 s (bands at 320 k-points) on 16 vCPUs, summing to 2.2 min.", "BoltzTraP2, band interpolation and Boltzmann transport (13 atoms, 10 bands, 480 irreducible k-points): 17 s on 4 vCPUs (AMD EPYC).", "Together these used 37 vCPU-minutes."]}}